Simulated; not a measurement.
{"formula": "HfAu4In", "space_group": "C2/m", "property": "relaxed structure and formation energy", "method": {"name": "r²SCAN", "program": "our DFT code", "known_error": "On alloys and other crystals with few anions or none in our tests, it missed measured formation enthalpies by 0.05 eV per atom and volumes by 1.5% on average. Its competing phases and elements may have used any of our builds. Put on one zero, their energies agreed within 0.13 meV per atom in nine of ten, but about one magnetic run in fifty ended in another state."}, "notes": ["A learned potential took the relaxation's first steps, and DFT finished it. No distortion of lower symmetry was looked for, except any that an order of spins or orbitals brings, so the crystal may be unstable against one.", "The values with spin–orbit coupling rest on a further run, with no atom moved. All the others leave it out. In our tests on six compounds, our DFT code and VASP differed by 0.01 eV per atom on average in the coupling's effect on the formation energy.", "The hull is built from a list of measured and predicted phases of these elements, in the same method. Most of those were relaxed by a learned potential and then loosely by DFT, which in a few left the potential's cell as it was.", "In our tests the cohesive energies of 22 transition metals missed by 0.4 eV per atom on average, and a compound carries its elements' errors in proportion.", "The states at the Fermi level are averaged over about 0.1 eV.", "A label such as Au1 counts that element's sites, in the structure's order.", "The formation energy is relative to hcp Hf, fcc Au and tetragonal In.", "Our list of phases has no other structure of this formula, so none was compared."], "values": {"formation_energy_eV_per_atom": -0.421, "energy_above_hull_meV_per_atom": 9, "cohesive_energy_eV_per_atom": 4.16, "band_gap_eV": 0.0, "states_at_fermi_level_per_eV_per_atom": 0.18, "unenhanced_sommerfeld_coefficient_mJ_per_K2_per_mol_of_atoms": 0.42, "density_g_per_cm3": 15.97, "volume_Å3_per_atom": 18.74, "magnetic_order": "none", "formation_energy_with_spin_orbit_eV_per_atom": -0.44, "band_gap_with_spin_orbit_eV": 0.0, "states_at_fermi_level_with_spin_orbit_per_eV_per_atom": 0.18, "dimensions_of_bonding": 3, "is_polar": false, "nearest_neighbours_Å": {"Au–Au": 2.86, "Hf–Au": 2.86, "Au–In": 2.89}, "neighbours": {"Hf": "10 Au (4 at 2.86 and 6 at 2.90 Å), 2 In at 3.54 Å and 2 Hf at 3.67 Å", "Au1": "6 Au (5 at 2.86 to 2.93 and 1 at 3.40 Å), 3 Hf (2 at 2.86 and 1 at 2.90 Å) and 2 In at 2.98 Å", "Au2": "6 Au at 2.86 to 3.40 Å, 3 In (1 at 2.89 and 2 at 2.96 Å) and 2 Hf at 2.90 Å", "In": "10 Au (2 at 2.89, 4 at 2.96 and 4 at 2.98 Å)"}, "shortest_distances_of_other_pairs_Å": {"In–In": 3.67}, "lowest_mixture_of_other_formulas": [{"formula": "HfAu3", "space_group": "Pmmn", "share_of_atoms": 0.667, "formation_energy_eV_per_atom": -0.505, "structure_is_from": "the Materials Project"}, {"formula": "AuIn", "space_group": "Cmcm", "share_of_atoms": 0.333, "formation_energy_eV_per_atom": -0.28, "structure_is_from": "our own calculations"}], "energy_above_that_mixture_meV_per_atom": 9}, "structure": {"cell": {"a": 9.301, "b": 3.668, "c": 7.086, "beta": 111.56}, "sites": [["Hf", "2a", 0, 0, 0], ["Au", "4i", 0.3356, 0, 0.1577], ["Au", "4i", 0.3339, 0, 0.677], ["In", "2c", 0, 0, 0.5]], "relaxed_in": "r²SCAN", "before_relaxation": {"source": "a calculated one from the Alexandria database", "space_group": "C2/m", "cell": {"a": 9.414, "b": 3.694, "c": 7.113, "beta": 111.36}, "sites": [["Hf", "2a", 0, 0, 0], ["Au", "4i", 0.3351, 0, 0.1569], ["Au", "4i", 0.335, 0, 0.678], ["In", "2c", 0, 0, 0.5]]}}, "notes_on_the_results": {"notes": ["No lower state came from starting with parallel spins."]}, "run_times": {"relaxation_and_ground_state": ["The learned potential PET-MAD, first guess at the structure, which DFT may not use (6 atoms): 11 s on 4 vCPUs (AMD EPYC).", "Our DFT code, r²SCAN single point, 5 runs (6 atoms): from 11 s (100 k-points, spin-polarised) to 26 s (810 k-points) on 4 vCPUs (AMD EPYC), summing to 81 s.", "Our DFT code, r²SCAN relaxation (6 atoms, 400 k-points, 6 steps): 16 s on 16 vCPUs (AMD EPYC).", "Our DFT code, r²SCAN single point with band energies (6 atoms, 480 k-points, bands at 516 k-points): 16 s on 16 vCPUs (AMD EPYC).", "Our DFT code, r²SCAN single point with density of states (6 atoms, 192 k-points, 1,536-point k-mesh for the density of states): 8 s on 16 vCPUs (AMD EPYC).", "Our DFT code, r²SCAN+SOC single point with density of states (6 atoms, 192 k-points, 1,536-point k-mesh for the density of states): 32 s on 16 vCPUs (AMD EPYC).", "Together these used 25 vCPU-minutes."]}}